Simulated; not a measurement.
{"formula": "Tl2U3TiO12", "space_group": "R-3m", "property": "spin–orbit splittings at the band edges", "method": {"name": "r²SCAN with spin–orbit coupling", "program": "dft", "known_error": "In our tests on 11 semiconductors with no atom heavier than tellurium, r²SCAN's split-off energies were typically 5% under the measured ones (in Carrier and Wei, arXiv:cond-mat/0403409), while its gaps are usually too narrow, and its spin splittings have had only one test against measurement (Sakano et al., arXiv:1205.3005)."}, "notes": ["The bands, and so the gap, were made self-consistent with spin–orbit coupling, with no atom moved.", "The crystal has an inversion, which with time reversal keeps every level twofold, so no band's spins are split.", "Coordinates of k are in the reciprocal axes of the conventional cell.", "The remaining notes are on the crystal's structure and ground state.", "Where empty 5f levels set the gap, that in r²SCAN can be far narrower than a hybrid functional's, and we haven't tested it against measurement.", "With spin–orbit coupling a gap in r²SCAN is usually too narrow, so it needn't be nearer the real one than the gap without."], "structure": {"cell": {"a": 7.885, "c": 17.843}, "sites": [["Tl", "6c", 0, 0, 0.3394], ["U", "9d", 0.5, 0, 0.5], ["Ti", "3a", 0, 0, 0], ["O", "18h", 0.1184, 0.8816, 0.9387], ["O", "18h", 0.1232, 0.8768, 0.1985]], "relaxed_in": "r²SCAN", "starting_structure": "a calculated one from the Alexandria database"}, "values": {"r²SCAN_gap_without_the_coupling_eV": 1.97, "r²SCAN_gap_with_the_coupling_eV": 1.48, "valence_top_at": "Γ", "conduction_bottom_at": "zone-boundary point k = (0, 0, 1.5)", "valence_spin_splitting_meV": 0, "valence_spin_splitting_coefficient_α_eV_Å": 0, "conduction_spin_splitting_meV": 0, "conduction_spin_splitting_coefficient_α_eV_Å": 0}, "ground_state": {"method": "r²SCAN", "program": "dft", "energy_above_hull_meV_per_atom": 62, "magnetic_order": "none"}, "notes_on_the_results": {"notes": ["Without the coupling, the conduction edge at the zone-boundary point k = (0, 0, 1.5) has three levels within 218 meV. With it, the second pair of levels there lies 262 meV higher than the first, and the third 337 meV higher. The closest fit to one threefold level has a split-off energy of 214 meV. That doesn't count as a value, since they may be unrelated f levels of U.", "Without the coupling, the valence edge isn't a threefold level that lies clear of the other bands, so it gets no split-off energy."]}, "run_times": {"this_property": ["r²SCAN+SOC single point with band energies (18 atoms, 3×3×3 k-mesh, with a search for the band edges over many further k-points): 11 s on 16 vCPUs (Intel Xeon)."]}}